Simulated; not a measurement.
{"formula": "As2Se3", "space_group": "P2_1/c", "property": "a dopant's or impurity's charge states, levels and formation energy", "of": {"defect": "interstitial Cl"}, "series": ["Guests between the atoms in As2Se3 (P2_1/c)", "Cl between the atoms in different crystals"], "results": {"r²SCAN+rVV10": {"method": {"name": "r²SCAN+rVV10 supercell at one k-point, searched from several starting structures in PBEsol, corrected for its size, and set against HSE06's band edges, with the energies of the states that are stable or nearly so from a larger supercell of 120 atoms at four k-points", "program": "VASP 6.6.1 for the supercells and the alignment of the band edges, and our DFT code for the host's permittivities, gap in HSE06 and competing phases, with our own scripts for the search, the relaxations and the size correction", "known_error": "As it's run here, against 10 measured levels of interstitials (all in Si or Ge), this method was 0.08 eV off on average, or 7% of the gap (18% at worst), where guessing mid-gap is 27% off. Any that it didn't find in the gap (2) count as at its edge. That passed our mark. The tests of the method as it's run here weren't blind: the calculation, and our rules for which values count, were refined after results on those cases had been seen, though nothing was fitted to them. Formation energies were checked only for 8 interstitial 3d metals in Si, and were 0.43 eV (16%) from measured ones on average, and mostly too low.", "formation_energies": "They are VASP's, all lowered by 0.01 eV, which is our DFT code's difference from it on single points at a charge of −1, each with its own elements. That is because VASP's PAW files here are lighter."}, "values": {"host_band_gap_in_HSE06_eV": 2.0, "stable_charges": [1, -1], "further_charges_may_be_stable": true, "transition_levels": [{"charges": "+1/-1", "above_valence_band_eV": 0.77, "below_conduction_band_eV": 1.23}], "formation_energy_with_fermi_level_at_valence_band_top_eV": {"+1": 0.94, "0": 1.81, "-1": 2.48}, "formation_energy_with_fermi_level_in_mid_gap_eV": 1.48, "growth_for_these_energies": {"favours_the_defect": "most", "chemical_potentials_from_elements_at_0_K_eV": {"Cl": -1.2}, "in_equilibrium_with": ["Cl₂ gas at 1000 K and 1 bar"]}}, "bader_charges": {"method": "Bader's partition of r²SCAN+rVV10's density in our DFT code, on VASP's structures and spins, in units of e. They are usually much smaller than formal charges.", "by_the_cell's_charge": {"+3": {"guest": -0.47, "nearest_neighbours": [{"element": "As", "count": 1, "mean_charge": 0.78, "in_the_perfect_crystal": 0.53}]}, "+1": {"guest": -0.45, "nearest_neighbours": [{"element": "As", "count": 1, "mean_charge": 0.79, "in_the_perfect_crystal": 0.55}]}, "−1": {"guest": -0.59, "nearest_neighbours": [{"element": "As", "count": 2, "in_the_perfect_crystal": 0.54}, {"element": "Se", "count": 2, "mean_charge": -0.32, "in_the_perfect_crystal": -0.37}]}}}, "second_code": {"method": "Our DFT code repeated the stable states in r²SCAN+rVV10 as single points on VASP's structures and spins, with its own PAW files and its own energies of the elements. It then searched each for a lower electronic state, with the spin free and the atoms held. The structures, the band edges, any change in a larger supercell and any hydrogen-like estimate are taken from the first calculation, so those aren't checked.", "levels_above_valence_band": {"(+1/−1)": {"VASP_eV": 0.77, "dft_eV": 0.78, "difference_as_percent_of_the_gap": 0.3}}, "formation_energy_from_the_elements_in_mid_gap": {"VASP_eV": 0.29, "dft_eV": 0.28, "difference_as_percent": -4.8}, "search_by_charge": {"+3": "It found no state more than 0.05 eV lower.", "+1": "It found no state more than 0.05 eV lower.", "−1": "It found no state more than 0.05 eV lower."}}, "g0w0": {"method": "Our DFT code ran G₀W₀ from r²SCAN, without spin–orbit coupling, on the host's own cell, with a k-mesh of 4×2×2, and on the defect's closed shells, with the supercell's 60 sites and one k-point. A closed shell's quasiparticle gives the level with the atoms held, and our own code corrects that for the cell's size, taking its charge as a point. VASP's energy of the relaxation that follows is added where an electron leaves, and subtracted where one arrives. A level that takes several electrons at once is the mean of its steps. These levels weren't converged in the cell's size or checked against measurements, and a d or f level can depend strongly on the functional from which G₀W₀ starts.", "host's_gap_eV": 2.13, "levels": {"(+1/−1)": {"r²SCAN+rVV10's_level_as_percent_of_HSE06's_gap": 39, "G₀W₀'s_level_above_its_valence_band_eV": 0.82, "as_percent_of_its_gap": 39, "steps": [{"from_charge": 1, "to_charge": 0, "G₀W₀'s_level_with_the_atoms_held_eV": 1.39, "r²SCAN+rVV10's_relaxation_energy_eV": 0.41}, {"from_charge": -1, "to_charge": 0, "G₀W₀'s_level_with_the_atoms_held_eV": 0.35, "r²SCAN+rVV10's_relaxation_energy_eV": 0.36, "change_in_a_larger_supercell_eV": -0.05}]}}}}, "HSE06": {"method": {"name": "HSE06 supercell at one k-point, with the atoms relaxed from where r²SCAN+rVV10 left them after a search in PBEsol, and corrected for its size, with r²SCAN+rVV10's changes of energy in a larger supercell of 120 atoms at four k-points", "program": "Our DFT code, after the semilocal runs in VASP 6.6.1, with our own scripts for the search, the relaxations and the size correction", "known_error": "As it's run here, against 9 measured levels of interstitials (all in Si or Ge), this method was 0.13 eV off on average, or 12% of the gap (28% at worst), where guessing mid-gap is 26% off. Any that it didn't find in the gap (2) count as at its edge. That missed our pass mark, since it lacked over a fifth of the levels. It gave no value for 1 more. The tests of the method as it's run here weren't blind: the calculation, and our rules for which values count, were refined after results on those cases had been seen, though nothing was fitted to them."}, "values": {"host_band_gap_eV": 2.04, "stable_charges": null, "transition_levels": [{"charges": "+3/+1", "above_valence_band_eV": null, "below_conduction_band_eV": null}, {"charges": "+1/-1", "above_valence_band_eV": 0.82, "below_conduction_band_eV": 1.21}]}}, "DD-RSH-CAM": {"method": {"name": "DD-RSH-CAM supercell at one k-point, with the atoms relaxed from where r²SCAN+rVV10 left them after a search in PBEsol, and corrected for its size, with r²SCAN+rVV10's changes of energy in a larger supercell of 120 atoms at four k-points", "program": "Our DFT code, after the semilocal runs in VASP 6.6.1, with our own scripts for the search, the relaxations and the size correction", "known_error": "As it's run here, against 9 measured levels of interstitials (all in Si or Ge), this method was 0.23 eV off on average, or 20% of the gap (54% at worst), and mostly too high, where guessing mid-gap is 26% off. Any that it didn't find in the gap (2) count as at its edge. That missed our pass mark, since it lacked over a fifth of the levels. It gave no value for 1 more. The tests of the method as it's run here weren't blind: the calculation, and our rules for which values count, were refined after results on those cases had been seen, though nothing was fitted to them."}, "values": {"host_band_gap_eV": 2.16, "stable_charges": null, "transition_levels": [{"charges": "+3/+1", "above_valence_band_eV": null, "below_conduction_band_eV": null}, {"charges": "+1/-1", "above_valence_band_eV": 0.91, "below_conduction_band_eV": 1.25}]}}}, "formation_energy_from_the_elements_in_mid_gap": {"about": "The guest comes from its element at 0 K, and any atom that it replaces returns to its own, so no compound limits their chemical potentials. The Fermi level is in the middle of HSE06's gap, and each method has its own lowest charge there. The elements have r²SCAN's structures and magnetic orders in each method, but for weak moments and moves worth under 0.05 eV, and any change that r²SCAN found in a larger supercell is added in each. Unless it's noted otherwise, the r²SCAN and rev-vdW-DF2 values are VASP's, shifted by our DFT code's difference from it on single points in r²SCAN. The HSE06 value comes from the same code and supercells as its levels, with no dispersion forces. The rev-vdW-DF2 value comes from single points in VASP on r²SCAN's structures and spins, at each charge within 0.5 eV of the lowest in r²SCAN. HSE06's and rev-vdW-DF2's formation energies haven't been checked against measurements.", "r²SCAN+rVV10": {"program": "VASP, shifted towards our DFT code", "charge": -1, "energy_eV": 0.28}, "HSE06": {"no_value": "It isn't settled in this method."}, "rev-vdW-DF2": {"program": "VASP, shifted towards our DFT code", "charge": -1, "energy_eV": 0.11}, "agreement": {"on_the_sign": "they agree", "spread_eV": 0.17, "spread_as_percent_of_the_mean_size": 87}}, "explaining_quantities": {"about": "These are for the first supercell, and the charges that came out stable, except those whose energy is only an estimate. Each functional relaxes from the last one's structure, and stops once it's predicted to gain under 8 meV more (16 in r²SCAN, after its first step), so distances may be a few hundredths of an Å off its own minimum, or still the last one's. One k-point can split bonds that should be equal, by as much as 6% for a soft centre in a narrow gap, and so a splitting of that size doesn't show a real distortion. A guest's move off its site may be false too. Orbitals are Kohn–Sham ones at the supercell's one k-point, which misses the band edges, and count from that functional's own valence-band top with no correction for the cell's charge, so they aren't transition levels. The nearest atoms needn't all be bonded.", "host_band_edges_on_r²SCAN+rVV10's_structure_with_the_mean_potentials_aligned": {"r²SCAN+rVV10": {"valence_band_top_eV": 0.0, "conduction_band_bottom_eV": 1.48}, "HSE06": {"valence_band_top_eV": -0.25, "conduction_band_bottom_eV": 1.75}}, "host_static_permittivity_in_r²SCAN_principal_values": [7.4, 12.0, 14.9], "r²SCAN+rVV10": {"moments_and_shares": "within VASP's atomic spheres", "by_charge": {"+3": {"is_settled": false, "nearest_atoms_Å": {"As": [2.26, 3.01], "Se": [3.01, 3.31]}, "largest_move_of_a_host_atom_Å": 2.63, "the_cell's_moment_μB": 0, "highest_filled_orbital": {"eV": -0.02, "percent_on_the_guest": 1}, "lowest_empty_orbital": {"percent_on_the_guest": 1}}, "+1": {"nearest_atoms_Å": {"As": [2.15, 3.2], "Se": [3.02, 3.25]}, "largest_move_of_a_host_atom_Å": 0.86, "the_cell's_moment_μB": 0, "highest_filled_orbital": {"eV": -0.13, "percent_on_the_guest": 0}, "lowest_empty_orbital": {"eV": 1.05, "percent_on_the_guest": 2}}, "-1": {"nearest_atoms_Å": {"As": [2.49, 2.9, 3.08], "Se": [2.97, 3.03, 3.04]}, "largest_move_of_a_host_atom_Å": 0.64, "the_cell's_moment_μB": 0, "highest_filled_orbital": {"eV": 0.06, "percent_on_the_guest": 13}, "lowest_empty_orbital": {"eV": 1.55, "percent_on_the_guest": 0}}}}, "HSE06": {"moments_and_shares": "Hirshfeld's and Voronoi's, in our DFT code", "by_charge": {"+3": {"is_settled": false, "nearest_atoms_Å": {"As": [2.24, 3.01], "Se": [3.04, 3.33]}, "largest_move_of_a_host_atom_Å": 2.66, "the_cell's_moment_μB": 0, "highest_filled_orbital": {"eV": -0.05, "percent_on_the_guest": 1}, "lowest_empty_orbital": {"eV": 1.9, "percent_on_the_guest": 1}}, "+1": {"is_settled": false, "nearest_atoms_Å": {"As": [2.15, 3.21], "Se": [3.03, 3.27]}, "largest_move_of_a_host_atom_Å": 0.86, "the_cell's_moment_μB": 0, "highest_filled_orbital": {"eV": -0.14, "percent_on_the_guest": 0}, "lowest_empty_orbital": {"eV": 1.57, "percent_on_the_guest": 2}}, "-1": {"is_settled": false, "nearest_atoms_Å": {"As": [2.47, 2.9, 3.09], "Se": [2.96, 3.04, 3.04]}, "largest_move_of_a_host_atom_Å": 0.66, "the_cell's_moment_μB": 0, "highest_filled_orbital": {"eV": 0.1, "percent_on_the_guest": 10}, "lowest_empty_orbital": {"eV": 2.13, "percent_on_the_guest": 0}}}}, "DD-RSH-CAM": {"moments_and_shares": "Hirshfeld's and Voronoi's, in our DFT code", "by_charge": {"+3": {"is_settled": false, "nearest_atoms_Å": {"As": [2.23, 3.02], "Se": [3.05, 3.34]}, "largest_move_of_a_host_atom_Å": 2.66, "the_cell's_moment_μB": 0, "highest_filled_orbital": {"eV": -0.05, "percent_on_the_guest": 1}, "lowest_empty_orbital": {"eV": 2.04, "percent_on_the_guest": 1}}, "+1": {"is_settled": false, "nearest_atoms_Å": {"As": [2.14, 3.21], "Se": [3.02, 3.27]}, "largest_move_of_a_host_atom_Å": 0.85, "the_cell's_moment_μB": 0, "highest_filled_orbital": {"eV": -0.14, "percent_on_the_guest": 0}, "lowest_empty_orbital": {"eV": 1.74, "percent_on_the_guest": 2}}, "-1": {"is_settled": false, "nearest_atoms_Å": {"As": [2.47, 2.9], "Se": [2.96, 3.04, 3.04]}, "largest_move_of_a_host_atom_Å": 0.66, "the_cell's_moment_μB": 0, "highest_filled_orbital": {"eV": 0.1, "percent_on_the_guest": 9}, "lowest_empty_orbital": {"eV": 2.26, "percent_on_the_guest": 0}}}}}, "structure": {"host": {"relaxed_in": "r²SCAN+rVV10", "relaxed_by": "our DFT code", "cell": {"a": 4.322, "b": 9.996, "c": 12.807, "beta": 109.2}, "sites": [["As", "4e", 0.108, 0.1757, 0.4892], ["As", "4e", 0.3747, 0.1973, 0.7645], ["Se", "4e", 0.1281, 0.6193, 0.5974], ["Se", "4e", 0.3178, 0.0911, 0.3468], ["Se", "4e", 0.4401, 0.702, 0.3782]], "starting_structure": "a measured one from the Crystallography Open Database"}, "defect_in_r²SCAN+rVV10": {"supercell_vectors_Å": [[0.0, 9.996, 0.0], [0.104, 0.0, 12.094], [12.967, 0.0, 0.006]], "the_16_nearest_atoms_from_the_guest_by_charge_Å": {"+3, not settled": [["As", -0.95, 1.77, -1.04], ["Se", -1.93, -2.26, -0.46], ["As", 1.98, 0.72, 2.15], ["Se", 2.08, 0.56, -2.51], ["Se", -2.33, 0.49, -2.55], ["Se", -2.4, 2.42, 0.78], ["Se", 2.13, 2.69, 0.82], ["As", -3.05, 0.32, 1.75], ["Se", -0.52, -2.82, -2.29], ["Se", 0.17, 1.48, 3.54], ["Se", 1.67, -3.56, 0.42], ["Se", -0.46, -2.45, 3.11], ["As", 3.55, 1.74, -0.96], ["Se", 4.17, -0.31, 0.11], ["As", -0.89, 1.46, -4.3], ["Se", -4.78, -0.39, 0.18]], "+1": [["As", 1.34, -1.6, 0.52], ["Se", -2.11, 1.91, -1.0], ["As", 0.83, -0.92, -2.95], ["Se", -2.31, -0.34, 2.27], ["Se", 2.32, -0.35, 2.28], ["Se", 2.53, 1.86, -0.98], ["Se", -2.32, -2.18, -1.21], ["Se", 0.5, 2.89, 1.83], ["Se", 0.03, -3.3, 1.51], ["As", -0.45, 2.71, -2.62], ["Se", 2.54, -2.26, -1.69], ["As", -3.74, -1.15, 0.49], ["As", -1.46, -2.34, 3.24], ["As", 1.87, 3.91, 0.09], ["As", -3.59, -0.88, -2.84], ["As", -2.58, 3.99, 0.1]], "-1": [["As", 0.27, -2.29, 0.92], ["As", -0.83, 1.7, -2.2], ["Se", 2.66, 1.18, -0.6], ["Se", 0.42, 2.02, 2.22], ["Se", -2.74, 1.11, -0.73], ["As", 0.41, -1.81, -2.46], ["Se", 1.79, -1.21, 2.51], ["Se", -2.15, -1.22, 2.51], ["As", 1.68, 3.13, 0.45], ["Se", 1.82, -3.05, -0.87], ["Se", -0.04, 3.71, -1.16], ["Se", -2.54, -2.83, -0.89], ["As", -2.86, 3.18, 0.46], ["As", -3.83, -1.8, 0.89], ["Se", 1.91, -0.83, -4.16], ["Se", -2.34, -0.85, -4.18]]}}}, "notes": {"on all the methods": ["Charges from +3 to −1 were calculated, in a supercell of 60 atoms whose images lie 10.0 Å apart. There, at one mean-value k-point, away from Γ, VASP relaxed 138 defect structures with PBEsol, and then, with r²SCAN+rVV10, the best at each charge that the defect held. A relaxation stops, often at its first step in the second functional, once it is predicted to gain under 4 meV more in the first or 8 meV in the second (16 after its first step), and that gain is counted. One that runs out of steps may have up to 50 meV left. The size correction (after Kumagai and Oba) uses a static permittivity of 7.4 to 14.9 by axis. Of the structures in PBEsol, 60 began from random places, at charges of +3, +2, +1, 0 and −1, and 17 of these came to no usable end. Where PBEsol left other forms near the best there, the lowest few were relaxed in r²SCAN+rVV10 too. Last, eight in PBEsol began from the best structure of a nearby charge. That stage, with its finds carried to nearby charges, lowered the first supercell's own state by 0.16 eV at +1 and 0.15 eV at 0. Since the first supercell's size can decide between close structures, one more of them, at a charge of +3, was relaxed in r²SCAN+rVV10 in a larger one too. No clearly lower state came of that.", "Only its likeliest places and some random ones were calculated, so a lower one may have been missed.", "A guest that takes a host atom's site, and leaves that atom between the others, can count as this defect too, but the search often misses such forms. The values aren't compared with those of the two as separate defects, which may cost less.", "At a charge of +3 it has in effect taken one Se's site in the first supercell, so the atom without a site is the host's.", "Only the nearest neighbours are listed, so longer bonds may be left out.", "Every value leaves out spin–orbit coupling, which in r²SCAN+rVV10 hardly changes the host's gap.", "The host was relaxed with its symmetry kept. On a coarser k-mesh that both codes took, VASP's gap with the supercell's PAW files differs from our DFT code's in HSE06 by −0.006 eV (−0.3%), and in DD-RSH-CAM by +0.011 eV (+0.5%).", "DD-RSH-CAM's share of exact exchange comes from the electronic permittivity in r²SCAN, and wasn't made self-consistent. Fitted to the screening in the random-phase approximation on r²SCAN's bands, its inverse range is 1.20 Å⁻¹.", "The search can still miss a lower structure. In 91 settled defects of a random sample, twelve further random starting structures at each charge that they held lowered the least energy at some Fermi level by over 0.1 eV in 11, in r²SCAN's first supercell. The median of those falls was 0.4 eV (17% of the gap), and the largest 1.9 eV. Counting unstable charges too, 27 of 424 states fell by over 0.1 eV. This record's values include no such further random structures.", "At a charge of +1 and 0, the stage with random starts replaced the search's earlier state, for a gain of under 0.5 eV. That earlier state didn't go on to any larger supercell or hybrid, where it could be the lower. ", "To scale any error here, 0.1 eV is 5% of this crystal's gap in HSE06. The tests and other runs of ours that the methods' notes cite mostly used earlier builds of the programs."], "on r²SCAN+rVV10": ["Aligned by the mean electrostatic potential, HSE06's valence-band top lies 0.25 eV below r²SCAN+rVV10's, and its conduction-band bottom 0.26 eV above r²SCAN+rVV10's, whose gap is 1.48 eV with the supercell's settings. Unless it is said below, a deep level stays put while those edges move, so its depth changes by that edge's shift.", "With r²SCAN+rVV10, VASP also relaxed the states that are stable or nearly so in a larger supercell, of 120 atoms whose images lie 15.7 Å apart, and corrected them likewise. That changed their energies by +0.10 eV at +3, +0.06 eV at +2, +0.02 eV at +1, +0.01 eV at 0, −0.01 eV at 0 with the hole trapped and −0.04 eV at −1. In that cell they and the perfect crystal were last relaxed with four k-points in place of one, which by itself changed their energies by up to 0.03 eV, except that a state with a trapped or a widely spread carrier kept one, and takes that change from a state without it. The results include those changes, while the structures and the relaxation that follows a capture are the first cell's. Any other charge takes the change of the nearest one that was repeated without a trapped carrier. Counting from the valence-band top, the first cell alone gave (+3/+1) at 0.15 eV; (+1/−1) at 0.80 eV. Not all of that is settled.", "The level (+1/−1) takes more than one electron at once (negative U), and there the charge 0 lies 0.10 eV higher.", "At a charge of −1, it has 2 As at 2.49 to 2.90 Å and 2 Se at 2.97 to 3.03 Å. At a charge of +1, it has 1 As at 2.15 Å, and one As atom has moved 0.9 Å away from it, and two Se have formed a bond of 2.79 Å. At a charge of +3, it has 1 As at 2.26 Å, and one Se atom has moved 2.6 Å away from it, and two Se have formed a bond of 2.33 Å.", "From its element at 0 K, whatever else that would form, it costs 1.20 eV less.", "Its luminescence isn't settled, since in one parabola the forces would account for under half of the relaxation within the cell (as where a bond forms or breaks, or more rarely where one k-point sets the two states' unlike orientations apart in energy). The atoms then move, by 17.2 amu^½ Å in mass-weighted distance. Any error in HSE06's gap passes into these energies. That isn't among the levels above, since the state at a charge of 0 misses being stable by 0.10 eV where it comes nearest. In that state, with one unpaired electron and 58% of the atoms' spin on three Se, it has 1 As at 2.16 Å, and one As atom has moved 1.0 Å away from it.", "At a charge of +3 and −1 at least one starting structure didn't settle, or moved atoms too far out for this cell, and is left out. The search stops at a charge of +3, though the defect may have more electrons to lose. So a level may be missing, and the formation energy too high where the Fermi level is low.", "At a charge of +3, but for the move of the valence-band top to HSE06's, holes are bound hardly more deeply than in the perfect crystal, if at all, and may lie on the host. So that charge isn't counted. Whether a charge more positive than +1 is stable isn't known, since that turns on an energy that this method can't give.", "These numbers aren't settled, and are only for information. With the Fermi level at the valence-band top, the formation energy came out at 0.72 eV at a charge of +3 and 1.32 eV at +2. Counted from the valence-band top, the runs put the level (+3/+1) at 0.11 eV.", "Cl₂ is taken as no richer than at 1000 K and 1 bar, and all else is at 0 K.", "The supercell's shape and volume were held, and the strain around this Cl reaches its images, so the formation energies may be too high or too low.", "The chemical potentials rest on energies at 0 K in r²SCAN+rVV10, by our DFT code, of the elements, the host and any competing phases, each relaxed within its symmetry and searched for lower magnetic states in small cells. Those phases were picked from lists of known and predicted crystals by earlier calculations and learned potentials' estimates, so one may have been missed. Unmeasured cells that seem to be only the host with a little of the guest weren't counted."], "on HSE06": ["Our DFT code then relaxed the perfect cell and six of the defect's structures in HSE06, on the same lattice but without dispersion forces. The perfect cell's atoms moved by up to 0.03 Å, which gained 0.11 eV, and the defect's structures were given the same moves beforehand. The valence-band top and the gap of 2.04 eV are HSE06's by our DFT code for the crystal's own cell, whose atoms were relaxed likewise, but on a k-mesh and with its symmetry kept. That widened the gap by 0.04 eV.", "The study in r²SCAN has these doubts. At a charge of +3, but for the move of the valence-band top to HSE06's, holes are bound hardly more deeply than in the perfect crystal, if at all, and may lie on the host. So that charge isn't counted. Whether a charge more positive than +1 is stable isn't known, since that turns on an energy that this method can't give. The hybrid started only from its structures, so a level beside a charge of +3 isn't settled here either.", "At each structure's end our DFT code searched for a lower electronic state, with the net spin free. The atoms were held in that search, so it can miss a state that is lower only once they have moved. For the states that count it found none more than 0.03 eV lower.", "With r²SCAN+rVV10, VASP also relaxed the states that are stable or nearly so in a larger supercell, of 120 atoms whose images lie 15.7 Å apart, and corrected them likewise. That changed their energies by +0.10 eV at +3, +0.06 eV at +2, +0.02 eV at +1, +0.01 eV at 0 and −0.04 eV at −1. In that cell they and the perfect crystal were last relaxed with four k-points in place of one, which by itself changed their energies by up to 0.03 eV, except that a state with a trapped or a widely spread carrier kept one, and takes that change from a state without it. HSE06 wasn't run in that cell, and its energies at those charges are given the same changes. Any other charge takes the change of the nearest one that was repeated without a trapped carrier. Where its own hole is spread and not trapped, that state takes the change of the one without it.", "As the Fermi level rises through the gap, the defect's charge seems to go from +3 to +1, then −1. (+3/+1) isn't settled, and came out 0.16 eV above the valence-band top and 1.87 eV below the conduction-band bottom. It takes more than one electron at once (negative U), and there the charge +2 lies 0.59 eV higher. (+1/−1) lies 0.82 eV above the valence-band top and 1.21 eV below the conduction-band bottom. It takes more than one electron at once (negative U), and there the charge 0 lies 0.11 eV higher.", "Counting from the valence-band top, the study from r²SCAN+rVV10's energies, in HSE06's gap of 2.00 eV on r²SCAN's structure, has (+3/+1) at 0.11 eV; (+1/−1) at 0.77 eV. Not all of that study's levels are settled.", "At a charge of −1, it has 2 As at 2.47 to 2.90 Å and 1 Se at 2.96 Å. At a charge of +1, it has 1 As at 2.15 Å, and one As atom has moved 0.9 Å away from it, and two Se have formed a bond of 2.80 Å. At a charge of +3, it has 1 As at 2.24 Å, and one Se atom has moved 2.7 Å away from it, and two Se have formed a bond of 2.31 Å.", "The defect's own relaxation in HSE06 gained 0.05 eV at +3, 0.05 eV at +2, 0.02 eV at +1, 0.02 eV at 0 and 0.02 eV at −1.", "The following capture's numbers are only for information, and aren't settled, since one of its two states isn't counted as stable. Its luminescence isn't settled, since in one parabola the forces would account for under half of the relaxation within the cell (as where a bond forms or breaks, or more rarely where one k-point sets the two states' unlike orientations apart in energy), so these numbers are only for information. The atoms then move, by 17.3 amu^½ Å in mass-weighted distance, and give 0.73 eV to phonons, so the emission peaks at 0.60 eV. Of that relaxation, 0.06 eV is the correction for the cell's size, mostly for the ions' polarisation beyond it. The motion and its forces are only those within the cell. Any error in HSE06's gap passes into these energies. So this capture's relaxation probably includes a step from one well to another, which one pair of parabolas doesn't describe, and no phonon energy, Huang–Rhys factor, barrier or width is given. That isn't among the levels above, since the state at a charge of 0 misses being stable by 0.11 eV where it comes nearest. In that state, with one unpaired electron and 57% of the atoms' spin on three Se, it has 1 As at 2.17 Å, and one As atom has moved 1.0 Å away from it.", "At a charge of +3 and −1 at least one starting structure didn't settle, or moved atoms too far out for this cell, and is left out. That near the valence-band top, and at so high a charge, (+3/+1) may not lie in the gap at all, given the error of the correction for the cell's size. The search stops at a charge of +3, though the defect may have more electrons to lose. So a level may be missing where the Fermi level is low."], "on DD-RSH-CAM": ["Our DFT code then relaxed the perfect cell and six of the defect's structures in DD-RSH-CAM, on the same lattice but without dispersion forces. The perfect cell's atoms moved by up to 0.03 Å, which gained 0.12 eV, and the defect's structures were given the same moves beforehand. The valence-band top and the gap of 2.16 eV are DD-RSH-CAM's by our DFT code for the crystal's own cell, whose atoms were relaxed likewise, but on a k-mesh and with its symmetry kept. That widened the gap by 0.04 eV. DD-RSH-CAM's share of exact exchange falls from 100% at short range to 11% at long range, which is the inverse of the crystal's electronic permittivity, and is half way between at 0.4 Å.", "The study in r²SCAN has these doubts. At a charge of +3, but for the move of the valence-band top to HSE06's, holes are bound hardly more deeply than in the perfect crystal, if at all, and may lie on the host. So that charge isn't counted. Whether a charge more positive than +1 is stable isn't known, since that turns on an energy that this method can't give. The hybrid started only from its structures, so a level beside a charge of +3 isn't settled here either.", "At each structure's end our DFT code searched for a lower electronic state, with the net spin free. The atoms were held in that search, so it can miss a state that is lower only once they have moved. For the states that count it found none more than 0.03 eV lower.", "With r²SCAN+rVV10, VASP also relaxed the states that are stable or nearly so in a larger supercell, of 120 atoms whose images lie 15.7 Å apart, and corrected them likewise. That changed their energies by +0.10 eV at +3, +0.06 eV at +2, +0.02 eV at +1, +0.01 eV at 0 and −0.04 eV at −1. In that cell they and the perfect crystal were last relaxed with four k-points in place of one, which by itself changed their energies by up to 0.03 eV, except that a state with a trapped or a widely spread carrier kept one, and takes that change from a state without it. DD-RSH-CAM wasn't run in that cell, and its energies at those charges are given the same changes. Any other charge takes the change of the nearest one that was repeated without a trapped carrier. Where its own hole is spread and not trapped, that state takes the change of the one without it.", "As the Fermi level rises through the gap, the defect's charge seems to go from +3 to +1, then −1. (+3/+1) isn't settled, and came out 0.21 eV above the valence-band top and 1.94 eV below the conduction-band bottom. It takes more than one electron at once (negative U), and there the charge +2 lies 0.61 eV higher. (+1/−1) lies 0.91 eV above the valence-band top and 1.25 eV below the conduction-band bottom. It takes more than one electron at once (negative U), and there the charge 0 lies 0.11 eV higher.", "Counting from the valence-band top, the study from r²SCAN+rVV10's energies, in HSE06's gap of 2.0 eV, has (+3/+1) at 0.11 eV; (+1/−1) at 0.77 eV. That puts (+3/+1) 1.89 eV and (+1/−1) 1.23 eV below HSE06's conduction-band bottom. Not all of that study's levels are settled.", "At a charge of −1, it has 2 As at 2.47 to 2.90 Å and 1 Se at 2.96 Å. At a charge of +1, it has 1 As at 2.14 Å, and one As atom has moved 0.8 Å away from it, and two Se have formed a bond of 2.81 Å. At a charge of +3, it has 1 As at 2.23 Å, and one Se atom has moved 2.7 Å away from it, and two Se have formed a bond of 2.32 Å.", "The defect's own relaxation in DD-RSH-CAM gained 0.06 eV at +3, 0.05 eV at +2, 0.03 eV at +1, 0.02 eV at 0 and 0.02 eV at −1.", "The following capture's numbers are only for information, and aren't settled, since one of its two states isn't counted as stable. At a charge of 0 the defect can capture an electron from the conduction-band bottom, which frees 1.36 eV. Its luminescence isn't settled, since in one parabola the forces would account for under half of the relaxation within the cell (as where a bond forms or breaks, or more rarely where one k-point sets the two states' unlike orientations apart in energy), so these numbers are only for information. The atoms then move, by 17.3 amu^½ Å in mass-weighted distance, and give 0.73 eV to phonons, so the emission peaks at 0.63 eV. Of that relaxation, 0.06 eV is the correction for the cell's size, mostly for the ions' polarisation beyond it. The motion and its forces are only those within the cell. Any error in DD-RSH-CAM's gap passes into these energies. So this capture's relaxation probably includes a step from one well to another, which one pair of parabolas doesn't describe, and no phonon energy, Huang–Rhys factor, barrier or width is given. This capture is at the level (0/−1), 0.79 eV above the valence-band top and 1.36 eV below the conduction-band bottom. That isn't among the levels above, since the state at a charge of 0 misses being stable by 0.11 eV where it comes nearest. In that state, with one unpaired electron and 56% of the atoms' spin on three Se, it has 1 As at 2.16 Å, and one As atom has moved 1.0 Å away from it.", "At a charge of +3 and −1 at least one starting structure didn't settle, or moved atoms too far out for this cell, and is left out. That near the valence-band top, and at so high a charge, (+3/+1) may not lie in the gap at all, given the error of the correction for the cell's size. The search stops at a charge of +3, though the defect may have more electrons to lose. So a level may be missing where the Fermi level is low."]}, "run_times": ["HSE06 single point, with a search for lower states, in our DFT code, 2 runs (60 to 61 atoms): 441 to 657 s each on 8 vCPUs (AMD EPYC, Intel Xeon).", "HSE06 relaxation, with a search for lower states, in our DFT code, 8 runs (60 to 61 atoms): 472 to 2,301 s each on 8 vCPUs (AMD EPYC, Intel Xeon).", "HSE06 band edges of the host in our DFT code, 2 runs (20 atoms): 71 to 85 s each on 16 vCPUs (AMD EPYC, Intel Xeon).", "HSE06 relaxation of the host's own cell in our DFT code (20 atoms): 133 s on 8 vCPUs (Intel Xeon).", "DD-RSH-CAM single point, with a search for lower states, in our DFT code, 2 runs (60 to 61 atoms): 816 to 985 s each on 8 vCPUs (Intel Xeon).", "DD-RSH-CAM relaxation, with a search for lower states, in our DFT code, 8 runs (60 to 61 atoms): 756 to 4,671 s each on 8 vCPUs (AMD EPYC, Intel Xeon).", "DD-RSH-CAM band edges of the host in our DFT code, 2 runs (20 atoms): 46 to 106 s each on 16 vCPUs (AMD EPYC, Intel Xeon).", "DD-RSH-CAM relaxation of the host's own cell in our DFT code (20 atoms): 84 s on 8 vCPUs (AMD EPYC).", "HSE06 single point of a reference in our DFT code (2 atoms): 5 s on 8 vCPUs (AMD EPYC).", "r²SCAN+rVV10 single point, with a search for lower states, in our DFT code, 4 runs (60 to 61 atoms): 57 to 102 s each on 8 vCPUs (AMD EPYC, Intel Xeon).", "r²SCAN+rVV10 single point of a reference in our DFT code (2 atoms): 4 s on 8 vCPUs (AMD EPYC).", "G₀W₀ of the host in our DFT code (20 atoms): 68 s on 16 vCPUs (Intel Xeon).", "G₀W₀ of a doped supercell in our DFT code, 2 runs (61 atoms): 237 to 305 s each on 16 vCPUs (Intel Xeon)."]}